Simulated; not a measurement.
{"material": "amorphous Al₀.₆Zr₀.₄O₁.₇ on monolayer MoSe₂", "family": "amorphous insulators on monolayer channels", "design": {"channel": "MoSe2", "host": "Al", "guest": "Zr", "share": 0.4, "nitrogen": 0}, "what": "one periodic stack of amorphous Al₀.₆Zr₀.₄O₁.₇ and monolayer MoSe₂, with two interfaces", "formula": "Al30Mo12Zr20H8O89Se24", "method": "A stack is periodic, with one perfect trigonal prismatic sheet of 12 formula units between the two faces of a film of the insulator. The film was melted and quenched alone by the learned potential PET-MAD, with every mass set to 25 u, and four hydrogens on each face, which extra anions balance (two H₂O in an oxide). Restraints kept it within 21 Å, the anions apart, and each hydrogen on an anion near its face. That potential, with D3's dispersion, laid the sheet on the film and set the stack's height. Then r²SCAN+rVV10 relaxed its atoms for up to about eight steps at Γ, and r²SCAN at one other k-point lined up the sheet and the film's middle by the potentials at their atoms. The insulator's edges are medians over 6 cells of the glass alone, which PET-MAD quenched and r²SCAN relaxed. They are from PBE0 with 1/ε∞ of exact exchange, in one snapshot of PET-MAD's zero-point and 300 K vibrations. The sheet is cut from the 2H crystal, as r²SCAN+rVV10 relaxes that. Its edges are the free sheet's in HSE06, each moved as spin–orbit coupling moves r²SCAN's. The code is our DFT code, but for the crystal, the spin–orbit shifts and the glass's ε∞, which are VASP's.", "check_against_measurements": {"summary": "This method failed its check, against 20 barriers for holes by photoemission on MoS₂ and WS₂ of one or more layers. A change of insulator was 1.31 eV off (root mean square), where 0.5 was allowed and predicting no change gives 1.28. The values were 1.0 eV off, and the worst, one each of TiO₂ and ZnO, 2.5 eV. Three changes of channel on silica were 0.95 eV off, against 0.57. Six conduction edges by internal photoemission were from 0.4 eV too low to 1.4 eV too high. These figures are from before hydrogen was tethered to the anions in the melt. The channel's gap, which the barrier for electrons subtracts, is unchecked, as are the density, the permittivity and the bonds.", "properties": {}}, "caveats": ["The barriers rest on the dipoles of the film's faces, which the potential and the assumed amount of hydrogen set, and the standard errors leave that out. The potential feels no long-range field, and nothing keeps a film unpolarised. So a stack's barriers are for the film's middle, between faces whose own can differ by 2 eV. An insulator that is grown on a sheet may meet it quite differently, and its screening of the sheet's gap isn't included.", "A stack has a gap if r²SCAN gives it over 0.3 eV at its one k-point. The others are averaged in, and the mean is unsound if they are the majority.", "By our own rule, a cell is partly crystallised if its cations' strongest Bragg peak is over half a perfect crystal's. Glassy ones have 0.15 to 0.4 of it, and some lie between.", "The hybrid's gaps of these glasses can miss those of real films by about 2 eV either way. Silica's is 9.9 eV against a measured 8.9 (Afanas'ev and Stesmans, 2000).", "The quick quench leaves defects in some films, such as molecules of water, or silicon with under four anions."], "this_stack": {"electron_barrier_ev": 1.578, "hole_barrier_ev": 3.26, "r2scan_gap_at_one_k_point_ev": 1.992}, "mean_of_all_stacks": {"electron_barrier_ev": 1.943, "hole_barrier_ev": 2.895, "percent_with_a_gap": 100.0}, "partly_crystallised": false, "strongest_bragg_peak_of_the_cations": 0.171, "closest_pair_across_without_hydrogen": {"atoms": "Se–O", "angstrom": 2.86}, "hydrogens_on_no_anion": 0, "oxygens_with_two_or_more_hydrogens": 1, "quench_ps": 14.1, "structure_from_learned_potential": {"lattice_angstrom": [[11.46, 0.0, 0.0], [-5.73, 9.924, 0.0], [0.0, 0.0, 25.414]], "sites_fractional": [["Mo", 0.1734, 0.6682, 0.059], ["Se", 0.8391, 0.3344, 0.9932], ["Se", 0.842, 0.3361, 0.1218], ["Mo", 0.3388, 0.0006, 0.0595], ["Se", 0.007, 0.6688, 0.9936], ["Se", 0.0056, 0.6675, 0.1238], ["Mo", 0.1724, 0.1665, 0.0587], ["Se", 0.8391, 0.8333, 0.9937], ["Se", 0.8394, 0.8358, 0.1237], ["Mo", 0.3396, 0.5023, 0.0599], ["Se", 0.0075, 0.1679, 0.992], ["Se", 0.006, 0.1681, 0.1228], ["Mo", 0.505, 0.8335, 0.0586], ["Se", 0.1752, 0.5032, 0.9936], ["Se", 0.1712, 0.5004, 0.1243], ["Mo", 0.5058, 0.3343, 0.0598], ["Se", 0.1736, 0.0006, 0.9938], ["Se", 0.1719, 0.0009, 0.1244], ["Mo", 0.6723, 0.6672, 0.0591], ["Se", 0.3389, 0.3357, 0.9956], ["Se", 0.338, 0.3337, 0.1247], ["Mo", 0.8397, 0.0014, 0.0581], ["Se", 0.5057, 0.6668, 0.994], ["Se", 0.5068, 0.6688, 0.1245], ["Mo", 0.6727, 0.1671, 0.0589], ["Se", 0.3391, 0.835, 0.9938], ["Se", 0.3395, 0.8338, 0.1244], ["Mo", 0.8392, 0.5021, 0.0582], ["Se", 0.5054, 0.1672, 0.9946], ["Se", 0.5068, 0.1676, 0.1245], ["Mo", 0.0066, 0.835, 0.0589], ["Se", 0.6705, 0.4998, 0.9938], ["Se", 0.6735, 0.5013, 0.1244], ["Mo", 0.008, 0.3348, 0.0578], ["Se", 0.6718, 0.0006, 0.9934], ["Se", 0.6723, 0.9997, 0.1229], ["Al", 0.634, 0.806, 0.3407], ["Zr", 0.0944, 0.221, 0.8333], ["O", 0.4395, 0.9246, 0.7024], ["O", 0.1903, 0.6311, 0.5534], ["O", 0.4009, 0.4239, 0.5811], ["O", 0.7907, 0.6504, 0.4434], ["Al", 0.7651, 0.1153, 0.4708], ["O", 0.1075, 0.5153, 0.4633], ["O", 0.8189, 0.4002, 0.5195], ["O", 0.9714, 0.8448, 0.7296], ["Al", 0.3591, 0.7308, 0.3674], ["O", 0.5225, 0.7982, 0.3948], ["O", 0.4931, 0.7155, 0.6985], ["O", 0.4494, 0.4708, 0.2895], ["Zr", 0.2428, 0.4949, 0.7667], ["O", 0.8828, 0.7645, 0.6307], ["Zr", 0.995, 0.7665, 0.5651], ["Zr", 0.7434, 0.5425, 0.6227], ["Al", 0.8355, 0.7517, 0.7747], ["O", 0.1823, 0.0276, 0.6737], ["O", 0.99, 0.0732, 0.6737], ["O", 0.0582, 0.3904, 0.8009], ["Al", 0.3635, 0.7291, 0.5591], ["Zr", 0.0175, 0.498, 0.6643], ["Zr", 0.3689, 0.1613, 0.829], ["O", 0.7912, 0.6101, 0.5472], ["O", 0.8311, 0.8651, 0.8227], ["Al", 0.5794, 0.534, 0.4482], ["O", 0.3575, 0.8656, 0.3296], ["Al", 0.2807, 0.9136, 0.378], ["O", 0.6485, 0.1729, 0.4833], ["O", 0.6537, 0.9585, 0.313], ["O", 0.5924, 0.4016, 0.4877], ["O", 0.4693, 0.2512, 0.2771], ["O", 0.9833, 0.3447, 0.6086], ["O", 0.9449, 0.4549, 0.3098], ["Al", 0.6308, 0.2879, 0.5257], ["O", 0.8364, 0.1574, 0.2052], ["O", 0.4344, 0.1475, 0.5274], ["Al", 0.5429, 0.7939, 0.4624], ["O", 0.6388, 0.3359, 0.5936], ["O", 0.3033, 0.2856, 0.6706], ["O", 0.4519, 0.7237, 0.2979], ["Zr", 0.3616, 0.3176, 0.5161], ["Al", 0.8982, 0.2555, 0.7744], ["O", 0.9212, 0.3297, 0.7085], ["O", 0.2264, 0.7433, 0.4089], ["O", 0.1085, 0.2278, 0.757], ["O", 0.3118, 0.5597, 0.3695], ["O", 0.6114, 0.6913, 0.4772], ["Zr", 0.2572, 0.9016, 0.6785], ["O", 0.9683, 0.6754, 0.3598], ["O", 0.7005, 0.939, 0.4787], ["O", 0.6749, 0.2168, 0.3219], ["Zr", 0.7248, 0.4435, 0.7582], ["Al", 0.4883, 0.8958, 0.2844], ["O", 0.7592, 0.1407, 0.4023], ["O", 0.2423, 0.1319, 0.4666], ["Al", 0.5946, 0.6513, 0.7229], ["O", 0.4231, 0.482, 0.7335], ["Zr", 0.6247, 0.2295, 0.4044], ["O", 0.8006, 0.0945, 0.736], ["O", 0.8084, 0.4328, 0.4198], ["O", 0.664, 0.1205, 0.6443], ["O", 0.303, 0.6758, 0.7905], ["O", 0.0512, 0.3881, 0.3776], ["O", 0.8876, 0.1262, 0.8248], ["Zr", 0.3899, 0.5138, 0.648], ["O", 0.7106, 0.4855, 0.3083], ["Al", 0.8786, 0.8889, 0.6762], ["Zr", 0.0042, 0.452, 0.54], ["Zr", 0.9966, 0.531, 0.3906], ["Zr", 0.5517, 0.8732, 0.6495], ["Zr", 0.2094, 0.407, 0.4232], ["O", 0.8288, 0.5008, 0.6878], ["O", 0.2819, 0.4086, 0.8366], ["Al", 0.345, 0.5341, 0.3001], ["Al", 0.7689, 0.1237, 0.334], ["O", 0.715, 0.3075, 0.2282], ["O", 0.2992, 0.1713, 0.7555], ["Zr", 0.4175, 0.8784, 0.7841], ["Al", 0.1443, 0.0936, 0.4061], ["O", 0.4239, 0.0389, 0.4158], ["O", 0.9105, 0.6388, 0.7863], ["O", 0.4008, 0.4498, 0.4574], ["Al", 0.2766, 0.1545, 0.6266], ["O", 0.1691, 0.9704, 0.3794], ["O", 0.4018, 0.0992, 0.6264], ["O", 0.1062, 0.6961, 0.6908], ["O", 0.9092, 0.1855, 0.5123], ["Al", 0.0505, 0.7493, 0.7475], ["O", 0.2013, 0.1516, 0.5677], ["Al", 0.5774, 0.213, 0.6443], ["Al", 0.8219, 0.541, 0.4851], ["O", 0.6036, 0.5777, 0.6593], ["O", 0.4516, 0.2971, 0.8869], ["Al", 0.5692, 0.1792, 0.2572], ["Al", 0.3457, 0.9802, 0.5663], ["O", 0.186, 0.4517, 0.2743], ["Al", 0.7658, 0.9676, 0.7859], ["O", 0.2206, 0.874, 0.7581], ["Zr", 0.789, 0.658, 0.3559], ["O", 0.7738, 0.3048, 0.7957], ["O", 0.7774, 0.8319, 0.3825], ["O", 0.5114, 0.2919, 0.3788], ["O", 0.5957, 0.9059, 0.7989], ["O", 0.9518, 0.8996, 0.5269], ["O", 0.2112, 0.5016, 0.684], ["Al", 0.7833, 0.392, 0.2864], ["O", 0.7492, 0.8261, 0.7321], ["Al", 0.5293, 0.4047, 0.3272], ["O", 0.4283, 0.8922, 0.5889], ["O", 0.4994, 0.0137, 0.2408], ["Al", 0.1977, 0.7066, 0.4815], ["O", 0.1843, 0.8729, 0.5997], ["O", 0.5707, 0.3172, 0.6948], ["O", 0.7497, 0.939, 0.6411], ["Zr", 0.8143, 0.8393, 0.4614], ["Al", 0.1538, 0.1414, 0.7127], ["Al", 0.3385, 0.0509, 0.4705], ["O", 0.4225, 0.0224, 0.8304], ["O", 0.9594, 0.5654, 0.5993], ["O", 0.177, 0.3147, 0.4999], ["O", 0.5913, 0.5418, 0.3795], ["Al", 0.0376, 0.3631, 0.3079], ["O", 0.2634, 0.8936, 0.5038], ["O", 0.6955, 0.724, 0.2964], ["Zr", 0.8566, 0.1533, 0.6613], ["O", 0.1766, 0.1149, 0.8532], ["O", 0.5343, 0.3331, 0.7889], ["O", 0.6805, 0.597, 0.7661], ["O", 0.0099, 0.6581, 0.4947], ["Zr", 0.0452, 0.119, 0.5143], ["O", 0.9187, 0.1944, 0.3014], ["O", 0.3882, 0.7465, 0.4911], ["O", 0.1881, 0.2529, 0.3842], ["Al", 0.4329, 0.3232, 0.7295], ["O", 0.986, 0.0353, 0.4415], ["O", 0.4522, 0.6872, 0.6021], ["H", 0.8783, 0.1597, 0.2395], ["H", 0.794, 0.2121, 0.2113], ["H", 0.6237, 0.6462, 0.278], ["H", 0.42, 0.2717, 0.2515], ["H", 0.8721, 0.8898, 0.857], ["H", 0.3643, 0.4125, 0.8486], ["H", 0.4071, 0.2826, 0.9203], ["H", 0.7074, 0.2444, 0.8205]]}, "structure_after_r2scan": {"lattice_angstrom": [[11.46, 0.0, 0.0], [-5.73, 9.924, 0.0], [0.0, 0.0, 25.414]], "sites_fractional": [["Mo", 0.1546, 0.6598, 0.0438], ["Se", 0.8218, 0.3267, 0.978], ["Se", 0.8232, 0.3278, 0.1084], ["Mo", 0.3221, 0.993, 0.0444], ["Se", 0.9886, 0.6601, 0.978], ["Se", 0.9877, 0.6597, 0.1091], ["Mo", 0.1535, 0.1576, 0.044], ["Se", 0.8215, 0.8256, 0.978], ["Se", 0.8218, 0.8277, 0.1084], ["Mo", 0.3213, 0.4955, 0.0451], ["Se", 0.9904, 0.161, 0.9769], ["Se", 0.9879, 0.1592, 0.1084], ["Mo", 0.489, 0.8268, 0.0433], ["Se", 0.1564, 0.4949, 0.9784], ["Se", 0.1532, 0.4931, 0.1099], ["Mo", 0.4891, 0.3268, 0.0447], ["Se", 0.1566, 0.9928, 0.9785], ["Se", 0.1545, 0.9921, 0.1096], ["Mo", 0.6545, 0.6591, 0.0436], ["Se", 0.3188, 0.3278, 0.9817], ["Se", 0.3204, 0.3258, 0.11], ["Mo", 0.8216, 0.9939, 0.0426], ["Se", 0.4876, 0.659, 0.9784], ["Se", 0.4898, 0.6617, 0.1097], ["Mo", 0.6557, 0.1596, 0.0438], ["Se", 0.3216, 0.8268, 0.9785], ["Se", 0.3224, 0.8259, 0.1093], ["Mo", 0.8215, 0.4937, 0.0433], ["Se", 0.4882, 0.1594, 0.9791], ["Se", 0.4897, 0.1598, 0.1099], ["Mo", 0.9889, 0.8266, 0.0435], ["Se", 0.6536, 0.492, 0.9784], ["Se", 0.6562, 0.494, 0.1096], ["Mo", 0.9894, 0.3269, 0.0432], ["Se", 0.6543, 0.9934, 0.9776], ["Se", 0.6556, 0.9926, 0.1088], ["Al", 0.6396, 0.8104, 0.345], ["Zr", 0.0968, 0.2206, 0.8406], ["O", 0.4409, 0.9224, 0.7064], ["O", 0.1934, 0.6299, 0.5569], ["O", 0.4053, 0.4234, 0.5858], ["O", 0.7943, 0.653, 0.4486], ["Al", 0.7714, 0.1196, 0.4736], ["O", 0.1087, 0.516, 0.4671], ["O", 0.8244, 0.403, 0.522], ["O", 0.9766, 0.8458, 0.7348], ["Al", 0.365, 0.7337, 0.3714], ["O", 0.5283, 0.8025, 0.3992], ["O", 0.4989, 0.7166, 0.7025], ["O", 0.4501, 0.4699, 0.2945], ["Zr", 0.2452, 0.4908, 0.7724], ["O", 0.8881, 0.7655, 0.6355], ["Zr", 0.9996, 0.7685, 0.5697], ["Zr", 0.7476, 0.5409, 0.6277], ["Al", 0.8388, 0.7513, 0.7795], ["O", 0.1845, 0.0299, 0.677], ["O", 0.9933, 0.0746, 0.6787], ["O", 0.0611, 0.3896, 0.8058], ["Al", 0.3662, 0.7295, 0.5632], ["Zr", 0.0235, 0.4996, 0.6689], ["Zr", 0.3726, 0.1607, 0.8308], ["O", 0.7971, 0.6113, 0.5523], ["O", 0.8309, 0.8628, 0.8276], ["Al", 0.583, 0.5373, 0.4527], ["O", 0.3638, 0.869, 0.3339], ["Al", 0.2857, 0.9153, 0.3821], ["O", 0.6538, 0.176, 0.4862], ["O", 0.6596, 0.9628, 0.3172], ["O", 0.5944, 0.4044, 0.4925], ["O", 0.4761, 0.2544, 0.28], ["O", 0.9863, 0.3428, 0.6132], ["O", 0.9486, 0.4604, 0.3133], ["Al", 0.6356, 0.2904, 0.5286], ["O", 0.8374, 0.1575, 0.1984], ["O", 0.4385, 0.1492, 0.5311], ["Al", 0.5475, 0.7981, 0.4668], ["O", 0.6463, 0.3357, 0.5966], ["O", 0.3062, 0.2877, 0.6748], ["O", 0.459, 0.7277, 0.3026], ["Zr", 0.3668, 0.3204, 0.5202], ["Al", 0.9022, 0.2545, 0.779], ["O", 0.9272, 0.3304, 0.7131], ["O", 0.2316, 0.7458, 0.413], ["O", 0.1153, 0.2287, 0.7633], ["O", 0.3181, 0.5629, 0.3739], ["O", 0.6156, 0.6951, 0.4815], ["Zr", 0.2601, 0.9049, 0.6839], ["O", 0.9729, 0.6794, 0.3648], ["O", 0.7059, 0.9433, 0.4829], ["O", 0.6796, 0.2205, 0.325], ["Zr", 0.7309, 0.4442, 0.7627], ["Al", 0.4942, 0.8995, 0.2881], ["O", 0.7678, 0.1458, 0.4049], ["O", 0.2458, 0.1341, 0.4712], ["Al", 0.5998, 0.6523, 0.7269], ["O", 0.4277, 0.4823, 0.7376], ["Zr", 0.6291, 0.2311, 0.4071], ["O", 0.8058, 0.0946, 0.7405], ["O", 0.8118, 0.4364, 0.4229], ["O", 0.667, 0.1198, 0.6492], ["O", 0.3051, 0.6737, 0.7943], ["O", 0.057, 0.392, 0.3799], ["O", 0.8907, 0.1254, 0.8293], ["Zr", 0.3932, 0.5148, 0.6529], ["O", 0.7146, 0.4887, 0.312], ["Al", 0.8833, 0.8896, 0.681], ["Zr", 0.0066, 0.4485, 0.5441], ["Zr", 0.9997, 0.5329, 0.3938], ["Zr", 0.5557, 0.8749, 0.6534], ["Zr", 0.2122, 0.4092, 0.4269], ["O", 0.8351, 0.5016, 0.6921], ["O", 0.2848, 0.4078, 0.8417], ["Al", 0.3505, 0.5385, 0.3043], ["Al", 0.7756, 0.1293, 0.3362], ["O", 0.7211, 0.3115, 0.2307], ["O", 0.3067, 0.1712, 0.7576], ["Zr", 0.4216, 0.8762, 0.7883], ["Al", 0.1481, 0.0958, 0.4107], ["O", 0.4288, 0.0409, 0.4202], ["O", 0.9144, 0.6392, 0.7914], ["O", 0.4044, 0.4535, 0.4619], ["Al", 0.281, 0.1576, 0.6306], ["O", 0.1751, 0.9732, 0.3849], ["O", 0.4057, 0.1011, 0.6305], ["O", 0.11, 0.6967, 0.6959], ["O", 0.9147, 0.1925, 0.5158], ["Al", 0.0545, 0.7493, 0.753], ["O", 0.2046, 0.1541, 0.5719], ["Al", 0.5822, 0.214, 0.6476], ["Al", 0.8292, 0.5462, 0.4897], ["O", 0.6086, 0.5785, 0.6632], ["O", 0.4519, 0.3224, 0.8787], ["Al", 0.5756, 0.1823, 0.2592], ["Al", 0.3502, 0.9813, 0.5706], ["O", 0.1921, 0.4631, 0.2782], ["Al", 0.7704, 0.9683, 0.7908], ["O", 0.2242, 0.876, 0.7628], ["Zr", 0.7926, 0.6596, 0.3604], ["O", 0.7775, 0.3035, 0.7996], ["O", 0.7815, 0.8338, 0.3873], ["O", 0.5152, 0.2936, 0.3825], ["O", 0.5993, 0.9034, 0.8024], ["O", 0.9566, 0.9017, 0.5314], ["O", 0.2154, 0.5023, 0.6889], ["Al", 0.7879, 0.3967, 0.2887], ["O", 0.7547, 0.8261, 0.7359], ["Al", 0.5336, 0.4066, 0.3308], ["O", 0.4358, 0.895, 0.5915], ["O", 0.5045, 0.0158, 0.2443], ["Al", 0.2005, 0.7075, 0.4856], ["O", 0.1895, 0.8726, 0.6047], ["O", 0.5776, 0.3243, 0.6957], ["O", 0.7536, 0.9403, 0.6453], ["Zr", 0.8186, 0.842, 0.4662], ["Al", 0.1577, 0.1433, 0.7174], ["Al", 0.3415, 0.0523, 0.4745], ["O", 0.4315, 0.0254, 0.8329], ["O", 0.9639, 0.5639, 0.6035], ["O", 0.1809, 0.3168, 0.5038], ["O", 0.596, 0.5437, 0.384], ["Al", 0.042, 0.3695, 0.3099], ["O", 0.2668, 0.8953, 0.5081], ["O", 0.7025, 0.7289, 0.3011], ["Zr", 0.8619, 0.155, 0.6655], ["O", 0.1809, 0.1136, 0.8543], ["O", 0.542, 0.3297, 0.7894], ["O", 0.6846, 0.5966, 0.7697], ["O", 0.0154, 0.6634, 0.4994], ["Zr", 0.0498, 0.1225, 0.519], ["O", 0.9214, 0.2028, 0.3013], ["O", 0.3917, 0.748, 0.4951], ["O", 0.1911, 0.2545, 0.3886], ["Al", 0.4394, 0.3252, 0.7321], ["O", 0.99, 0.0377, 0.4463], ["O", 0.4529, 0.6871, 0.607], ["H", 0.882, 0.1582, 0.2311], ["H", 0.7994, 0.2149, 0.2068], ["H", 0.6349, 0.6549, 0.2801], ["H", 0.4219, 0.2705, 0.2552], ["H", 0.8529, 0.8744, 0.8645], ["H", 0.3628, 0.3994, 0.8531], ["H", 0.4184, 0.3118, 0.9143], ["H", 0.7117, 0.2438, 0.825]]}, "definitions": "The barrier for holes is the channel's valence edge less the insulator's, and that for electrons is the insulator's conduction edge less the channel's. By our own rule, the glass's valence edge passes over one filled level for every 20 anions, which in oxides usually puts it 0.2 to 0.7 eV under the highest, and with nitrogen can put it further. Its conduction edge passes over up to as many empty levels that are spread over fewer than ten atoms.", "run_times": ["r²SCAN and HSE06 on the channel in our DFT code, 2 runs (3 to 12 atoms): 10 to 58 s each on 16 vCPUs (AMD EPYC).", "melt, quench and vibrations of the glass with PET-MAD, 6 runs (108 atoms): 985 to 3,198 s each on 4 vCPUs (AMD EPYC, Intel Xeon).", "r²SCAN relaxation of the glass in our DFT code, 6 runs (108 atoms): 69 to 282 s each on 16 vCPUs (AMD EPYC, Intel Xeon).", "levels of the glass in our DFT code, once with HSE06 and twice with dielectric-dependent PBE0, 6 runs (108 atoms): 236 to 320 s each on 16 vCPUs (AMD EPYC).", "melt and quench of the film with PET-MAD, 16 runs (147 atoms): 2,376 to 3,524 s each on 4 vCPUs (AMD EPYC).", "relaxation of the sheet on the film with PET-MAD and D3, 16 runs (183 atoms): 466 to 1,079 s each on 4 vCPUs (AMD EPYC).", "r²SCAN+rVV10 relaxation of the stack in our DFT code, 16 runs (183 atoms): 92 to 202 s each on 16 vCPUs (AMD EPYC, Intel Xeon)."]}